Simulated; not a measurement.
{"formula": "Y2Ag2Te3Se", "space_group": "Cm", "property": "electric field gradients and quadrupole couplings", "method": {"name": "r²SCAN+rVV10", "program": "dft", "known_error": "In our tests on 74 crystals, 83 quadrupole couplings of various elements lay typically 10% from the measured ones, and within 25% four times in five, though small ones can be far off."}, "notes": ["The gradients are for atoms at rest. Vzz is the tensor's principal value of largest size. A site's number counts its element's sites in the structure's order.", "Spin–orbit coupling is left out, which can move the gradients at and beside Te. In our tests it moved some heavy elements' by next to nothing, and Bi's in Bi₂Se₃ by over half.", "The remaining notes are on the crystal's structure and ground state.", "r²SCAN+rVV10 puts Cu's and Ag's filled d levels too high, so such a compound's gap is typically 0.6 to 1.1 eV too narrow, and can close."], "caution": "Some of these results are doubtful; see the notes after them.", "values": {"sites": {"Ag": {"Vzz_1e21_V_per_m2": 4.91, "asymmetry": 0.27, "Vzz_axis": "at 60° to its shortest bond (to Te)"}, "Y1": {"Vzz_1e21_V_per_m2": -1.92, "asymmetry": 0.33}, "Y2": {"Vzz_1e21_V_per_m2": -1.97, "asymmetry": 0.32}, "Te1": {"Vzz_1e21_V_per_m2": 12.3, "asymmetry": 0.74}, "Te2": {"Vzz_1e21_V_per_m2": 11.6, "asymmetry": 0.89}, "Se": {"Vzz_1e21_V_per_m2": 9.66, "asymmetry": 0.56}}}, "structure": {"cell": {"a": 9.727, "b": 10.187, "c": 4.517, "beta": 90.65}, "sites": [["Ag", "4b", 0, 0.2469, 0], ["Y", "2a", 0.2513, 0, 0.184], ["Y", "2a", 0.7235, 0, 0.7722], ["Te", "2a", 0.9422, 0, 0.2703], ["Te", "4b", 0.2483, 0.2047, 0.6934], ["Se", "2a", 0.5408, 0, 0.2542]], "relaxed_in": "r²SCAN+rVV10", "starting_structure": "a calculated one from the Open Quantum Materials Database"}, "ground_state": {"method": "r²SCAN+rVV10", "program": "dft", "energy_above_hull_meV_per_atom": 26, "magnetic_order": "none"}, "notes_on_the_results": {"notes": ["By Löwdin's projections, Ag's d orbitals hold 9.89 electrons, and dxy + dx²−y² − (dxz + dyz)/2 − dz² is −0.02, with z along the axis of Vzz. These counts move charge from anions to cations, so they compare only between sites with like neighbours, and to about 0.03 electron. A positive imbalance makes Vzz more positive, but uneven p orbitals, which aren't counted, often outweigh it.", "Where the asymmetry is near 1, Vzz's sign and axis say little."]}, "run_times": {"this_property": ["r²SCAN+rVV10 single point with electric field gradients (8 atoms, 168 k-points): 33 s on 4 vCPUs (AMD EPYC).", "r²SCAN+rVV10 single point (8 atoms, 168 k-points): 41 s on 4 vCPUs (AMD EPYC).", "Together these used 4.9 vCPU-minutes."]}}